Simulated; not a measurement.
{"formula": "Zn2SnO4", "space_group": "P4_122", "property": "a dopant's or impurity's charge states, levels and formation energy", "of": {"defect": "interstitial B"}, "series": ["Guests between the atoms in Zn2SnO4 (P4_122)", "B between the atoms in different crystals"], "results": {"r²SCAN": {"method": {"name": "r²SCAN supercell at one k-point, searched from several starting structures in PBEsol, corrected for its size, and set against HSE06's band edges, with the energies of the states that are stable or nearly so from a larger supercell of 280 atoms", "program": "VASP 6.6.1 for the supercells and the alignment of the band edges, and our DFT code for the host's permittivities, gap in HSE06 and competing phases, with our own scripts for the search, the relaxations and the size correction", "known_error": "As it's run here, against 10 measured levels of interstitials (all in Si or Ge), this method was 0.08 eV off on average, or 7% of the gap (18% at worst), where guessing mid-gap is 27% off. Any that it didn't find in the gap (2) count as at its edge. That passed our mark. The tests of the method as it's run here weren't blind: the calculation, and our rules for which values count, were refined after results on those cases had been seen, though nothing was fitted to them. Formation energies were checked only for 8 interstitial 3d metals in Si, and were 0.43 eV (16%) from measured ones on average, and mostly too low.", "formation_energies": "They are VASP's, all lowered by 0.24 eV, which is our DFT code's difference from it on single points at a charge of +3, each with its own elements. That is because VASP's PAW files here are lighter."}, "values": {"host_band_gap_in_HSE06_eV": 3.27, "stable_charges": [3, 2], "further_charges_may_be_stable": true, "transition_levels": [{"charges": "+3/+2", "above_valence_band_eV": null, "below_conduction_band_eV": null}], "formation_energy_with_fermi_level_at_valence_band_top_eV": {"+3": -5.06, "+2": null}, "formation_energy_with_fermi_level_in_mid_gap_eV": -0.15, "growth_for_these_energies": {"favours_the_defect": "most", "chemical_potentials_from_elements_at_0_K_eV": {"B": -2.44}, "in_equilibrium_with": ["the phases into which the crystal would decompose, in its place", "elemental Sn", "solid ZnO from the Materials Project", "solid SnO₂ from the Materials Project", "solid Zn₄B₆O₁₃ from the Materials Project"]}}, "bader_charges": {"method": "Bader's partition of r²SCAN's density in our DFT code, on VASP's structures and spins, in units of e. They are usually much smaller than formal charges.", "by_the_cell's_charge": {"+3": {"guest": 2.4, "nearest_neighbours": [{"element": "O", "count": 3, "mean_charge": -1.52, "in_the_perfect_crystal": -1.3}]}}}, "second_code": {"method": "Our DFT code repeated the stable states in r²SCAN as single points on VASP's structures and spins, with its own PAW files and its own energies of the elements. It then searched each for a lower electronic state, with the spin free and the atoms held. The structures, the band edges, any change in a larger supercell and any hydrogen-like estimate are taken from the first calculation, so those aren't checked.", "formation_energy_from_the_elements_in_mid_gap": {"dft_eV": -2.6, "difference_as_percent": -10.4}, "search_by_charge": {"+3": "It found no state more than 0.05 eV lower."}}}, "HSE06": {"method": {"name": "HSE06 supercell at one k-point, with the atoms relaxed from where r²SCAN left them after a search in PBEsol, and corrected for its size, with r²SCAN's changes of energy in a larger supercell of 280 atoms", "program": "Our DFT code, after the semilocal runs in VASP 6.6.1, with our own scripts for the search, the relaxations and the size correction", "known_error": "As it's run here, against 9 measured levels of interstitials (all in Si or Ge), this method was 0.13 eV off on average, or 12% of the gap (28% at worst), where guessing mid-gap is 26% off. Any that it didn't find in the gap (2) count as at its edge. That missed our pass mark, since it lacked over a fifth of the levels. It gave no value for 1 more. The tests of the method as it's run here weren't blind: the calculation, and our rules for which values count, were refined after results on those cases had been seen, though nothing was fitted to them."}, "values": {"host_band_gap_eV": 3.31, "stable_charges": null, "transition_levels": [{"charges": "+3/+2", "above_valence_band_eV": null, "below_conduction_band_eV": null}, {"charges": "+2/+1", "above_valence_band_eV": null, "below_conduction_band_eV": null}, {"charges": "+1/0", "above_valence_band_eV": null, "below_conduction_band_eV": null}]}}, "DD-RSH-CAM": {"method": {"name": "DD-RSH-CAM supercell at one k-point, with the atoms relaxed from where r²SCAN left them after a search in PBEsol, and corrected for its size, with r²SCAN's changes of energy in a larger supercell of 280 atoms", "program": "Our DFT code, after the semilocal runs in VASP 6.6.1, with our own scripts for the search, the relaxations and the size correction", "known_error": "As it's run here, against 9 measured levels of interstitials (all in Si or Ge), this method was 0.23 eV off on average, or 20% of the gap (54% at worst), and mostly too high, where guessing mid-gap is 26% off. Any that it didn't find in the gap (2) count as at its edge. That missed our pass mark, since it lacked over a fifth of the levels. It gave no value for 1 more. The tests of the method as it's run here weren't blind: the calculation, and our rules for which values count, were refined after results on those cases had been seen, though nothing was fitted to them."}, "values": {"host_band_gap_eV": 4.78, "stable_charges": null, "transition_levels": [{"charges": "+3/+2", "above_valence_band_eV": null, "below_conduction_band_eV": null}, {"charges": "+2/+1", "above_valence_band_eV": null, "below_conduction_band_eV": null}, {"charges": "+1/0", "above_valence_band_eV": null, "below_conduction_band_eV": null}]}}}, "formation_energy_from_the_elements_in_mid_gap": {"about": "The guest comes from its element at 0 K, and any atom that it replaces returns to its own, so no compound limits their chemical potentials. The Fermi level is in the middle of HSE06's gap, and each method has its own lowest charge there. The elements have r²SCAN's structures and magnetic orders in each method, but for weak moments and moves worth under 0.05 eV, and any change that r²SCAN found in a larger supercell is added in each. Unless it's noted otherwise, the r²SCAN and rev-vdW-DF2 values are VASP's, shifted by our DFT code's difference from it on single points in r²SCAN. The HSE06 value comes from the same code and supercells as its levels, with no dispersion forces. The rev-vdW-DF2 value comes from single points in VASP on r²SCAN's structures and spins, at each charge within 0.5 eV of the lowest in r²SCAN. HSE06's and rev-vdW-DF2's formation energies haven't been checked against measurements. The shift of VASP's values is 0.24 eV downwards.", "r²SCAN": {"program": "VASP, shifted towards our DFT code", "charge": 3, "energy_eV": -2.6}, "HSE06": {"program": "our DFT code", "charge": 3, "energy_eV": -2.63, "by_charge_with_fermi_level_at_valence_band_top_eV": {"+3": -7.6}}, "rev-vdW-DF2": {"program": "VASP, shifted towards our DFT code", "charge": 3, "energy_eV": -2.49}, "agreement": {"on_the_sign": "they agree", "spread_eV": 0.14, "spread_as_percent_of_the_mean_size": 5}}, "explaining_quantities": {"about": "These are for the first supercell, and the charges that came out stable, except those whose energy is only an estimate. Each functional relaxes from the last one's structure, and stops once it's predicted to gain under 8 meV more (16 in r²SCAN, after its first step), so distances may be a few hundredths of an Å off its own minimum, or still the last one's. One k-point can split bonds that should be equal, by as much as 6% for a soft centre in a narrow gap, and so a splitting of that size doesn't show a real distortion. A guest's move off its site may be false too. Orbitals are Kohn–Sham ones at the supercell's one k-point, which misses the band edges, and count from that functional's own valence-band top with no correction for the cell's charge, so they aren't transition levels. The nearest atoms needn't all be bonded.", "host_band_edges_on_r²SCAN's_structure_with_the_mean_potentials_aligned": {"r²SCAN": {"valence_band_top_eV": 0.0, "conduction_band_bottom_eV": 2.01}, "HSE06": {"valence_band_top_eV": -0.96, "conduction_band_bottom_eV": 2.31}}, "host_static_permittivity_in_r²SCAN_principal_values": [10.9, 10.9, 10.9], "r²SCAN": {"moments_and_shares": "within VASP's atomic spheres", "by_charge": {"+3": {"nearest_atoms_Å": {"O": [1.4, 1.41, 1.41], "Zn": [2.42]}, "largest_move_of_a_host_atom_Å": 0.58, "the_cell's_moment_μB": 0, "highest_filled_orbital": {"eV": -0.05, "percent_on_the_guest": 0}, "lowest_empty_orbital": {"eV": 2.51, "percent_on_the_guest": 1}}}}, "HSE06": {"moments_and_shares": "Hirshfeld's and Voronoi's, in our DFT code", "by_charge": {"+3": {"is_settled": false, "nearest_atoms_Å": {"O": [1.39, 1.39, 1.4], "Zn": [2.41]}, "largest_move_of_a_host_atom_Å": 0.58, "the_cell's_moment_μB": 0, "highest_filled_orbital": {"eV": -0.03, "percent_on_the_guest": 0}, "lowest_empty_orbital": {"eV": 3.83, "percent_on_the_guest": 1}}}}, "DD-RSH-CAM": {"moments_and_shares": "Hirshfeld's and Voronoi's, in our DFT code", "by_charge": {"+3": {"is_settled": false, "nearest_atoms_Å": {"O": [1.38, 1.38, 1.38], "Zn": [2.39]}, "largest_move_of_a_host_atom_Å": 0.58, "the_cell's_moment_μB": 0, "highest_filled_orbital": {"eV": -0.02, "percent_on_the_guest": 0}, "lowest_empty_orbital": {"eV": 5.32, "percent_on_the_guest": 1}}}}}, "structure": {"host": {"relaxed_in": "r²SCAN", "relaxed_by": "our DFT code", "cell": {"a": 6.133, "c": 8.615}, "sites": [["Zn", "4a", 0, 0.225, 0], ["Zn", "4c", 0.2538, 0.2538, 0.375], ["Sn", "4b", 0.5, 0.2339, 0], ["O", "8d", 0.0103, 0.2554, 0.7561], ["O", "8d", 0.2574, 0.4776, 0.9901]], "starting_structure": "a calculated one from the Alexandria database"}, "defect_in_r²SCAN": {"supercell_vectors_Å": [[6.133, 6.133, -8.615], [6.133, -6.133, -8.615], [-6.133, 6.133, -8.615]], "the_16_nearest_atoms_from_the_guest_by_charge_Å": {"+3": [["O", -0.01, -0.91, -1.07], ["O", 1.22, 0.45, 0.55], ["O", -1.26, 0.39, 0.49], ["Zn", 0.0, 2.33, 0.66], ["Zn", -1.94, -1.38, -0.49], ["Zn", 1.5, 0.68, -1.86], ["O", 0.08, 2.07, -1.48], ["Zn", 1.55, -1.26, 1.85], ["O", -0.12, -1.11, 2.82], ["Zn", -1.35, 0.49, 2.82], ["O", 1.55, -2.73, 0.54], ["Sn", 1.4, -2.53, -1.5], ["O", -1.63, -2.79, 0.72], ["O", -0.11, 2.08, 2.67], ["O", 2.8, -0.99, -1.64], ["Sn", 3.05, 1.96, 0.56]]}}}, "notes": {"on all the methods": ["Charges from +3 to −1 were calculated, in a supercell of 112 atoms whose images lie 12.2 Å apart. There, at one mean-value k-point, away from Γ, VASP relaxed 57 defect structures with PBEsol, and then, with r²SCAN, the best at each charge that the defect held. A relaxation stops, often at its first step in the second functional, once it is predicted to gain under 4 meV more in the first or 8 meV in the second (16 after its first step), and that gain is counted. One that runs out of steps may have up to 50 meV left. The size correction (after Kumagai and Oba) uses a static permittivity of 10.9. Of the structures in PBEsol, 12 began from random places, at a charge of +3. Where PBEsol left other forms near the best there, the lowest few were relaxed in r²SCAN too. Last, four in PBEsol began from the best structure of a nearby charge. That stage found no clearly lower state that is counted.", "Only its likeliest places and some random ones were calculated, so a lower one may have been missed.", "A guest that takes a host atom's site, and leaves that atom between the others, can count as this defect too, but the search often misses such forms. The values aren't compared with those of the two as separate defects, which may cost less.", "Only the nearest neighbours are listed, so longer bonds may be left out.", "Every value leaves out spin–orbit coupling, which in r²SCAN hardly changes the host's gap.", "The host was relaxed with its symmetry kept. On a coarser k-mesh that both codes took, VASP's gap with the supercell's PAW files differs from our DFT code's in HSE06 by −0.052 eV (−1.6%), and in DD-RSH-CAM by −0.070 eV (−1.5%). The conduction-band bottom is set by our DFT code's gap, so depths below it from VASP's cells would change by as much against VASP's own.", "DD-RSH-CAM's share of exact exchange comes from the electronic permittivity in r²SCAN, and wasn't made self-consistent. Fitted to the screening in the random-phase approximation on r²SCAN's bands, its inverse range is 1.46 Å⁻¹.", "The search can still miss a lower structure. In 91 settled defects of a random sample, twelve further random starting structures at each charge that they held lowered the least energy at some Fermi level by over 0.1 eV in 11, in r²SCAN's first supercell. The median of those falls was 0.4 eV (17% of the gap), and the largest 1.9 eV. Counting unstable charges too, 27 of 424 states fell by over 0.1 eV. This record's values include no such further random structures.", "To scale any error here, 0.1 eV is 3.1% of this crystal's gap in HSE06. The tests and other runs of ours that the methods' notes cite mostly used earlier builds of the programs."], "on r²SCAN": ["Aligned by the mean electrostatic potential, HSE06's valence-band top lies 0.96 eV below r²SCAN's, and its conduction-band bottom 0.30 eV above r²SCAN's, whose gap is 2.01 eV with the supercell's settings. Unless it is said below, a deep level stays put while those edges move, so its depth changes by that edge's shift.", "With r²SCAN, VASP also relaxed the states that are stable or nearly so in a larger supercell, of 280 atoms whose images lie 16.2 Å apart, and corrected them likewise. That changed their energies by +0.04 eV at +3. The results include those changes, while the structures are the first cell's. Any other charge takes the change of the nearest one that was repeated. Counting from the valence-band top, the first cell alone gave (+3/+2) not settled; (+2/+1) not settled; (+1/0) not settled.", "The level (+3/+2) isn't settled: at a charge of +2, no state was found that holds its electron, but with a calculated band mass of 0.25 free-electron masses that would be bound too tightly for a hydrogen-like model. It isn't known whether the defect can turn negative.", "At a charge of +3, it has 3 O at 1.41 Å.", "At a charge of +1 it or the atoms near it can rearrange, but the best such structure that was found misses being stable by 0.59 eV where it comes nearest: it has 2 O at 1.37 to 1.42 Å, and one O atom has moved 0.7 Å towards it.", "These energies put the crystal 7 meV per atom above its competing phases of other formulas, which is within the functional's error, so it is taken as level with them, which narrows the chemical potentials' range or fixes them. From its element at 0 K, whatever else that would form, it costs 2.45 eV less.", "These further numbers aren't settled. By r²SCAN's own states, at +3, +1, 0 and −1, (+1/0) lies 1.20 eV inside the conduction band. A carrier in a wide orbital is counted from its band edge there, and moves with it from r²SCAN to HSE06. The energy of so spread an electron depends on the cell. At its one k-point, the perfect crystal's lowest empty level lies 0.71 eV above the conduction-band bottom. With a calculated band mass of 0.25 free-electron masses, a hydrogen-like model would bind the electron at a charge of +2 by roughly 0.25 eV, though it doesn't hold for so tight an orbit.", "Whether a charge more negative than +2 is stable isn't known, since that turns on an energy that this method can't give.", "These numbers aren't settled, and are only for information. With the Fermi level at the valence-band top, the formation energy came out at −2.04 eV or less at a charge of +2, 1.13 eV or less at +1, 4.37 eV or less at 0 and 9.43 eV at −1. A bound isn't a run's energy, but that of the next charge with a weakly bound carrier added.", "O₂ is taken as no richer than at 1000 K and 1 bar, and all else is at 0 K. With the Fermi level less than 1.69 eV above the valence-band top its energy is below zero, so it would form until it had pushed the Fermi level back.", "HSE06 often makes so wide a gap too narrow, by a few tenths of an eV or, in the widest, by over 2 eV, so levels may lie further from one edge or both than is given, and one just inside the true gap may be missed. The edges' error also passes into the formation energies of charged states, and of those with a shallow or localised carrier.", "The chemical potentials rest on energies at 0 K in r²SCAN, by our DFT code, of the elements, the host and any competing phases, each relaxed within its symmetry and searched for lower magnetic states in small cells. Those phases were picked from lists of known and predicted crystals by earlier calculations and learned potentials' estimates, so one may have been missed. Unmeasured cells that seem to be only the host with a little of the guest weren't counted."], "on HSE06": ["Our DFT code then relaxed the perfect cell and five of the defect's structures in HSE06, on the same lattice. The perfect cell's atoms moved by up to 0.02 Å, which gained 0.13 eV, and the defect's structures were given the same moves beforehand. The valence-band top and the gap of 3.31 eV are HSE06's by our DFT code for the crystal's own cell, whose atoms were relaxed likewise, but on a k-mesh and with its symmetry kept. That widened the gap by 0.04 eV.", "At each structure's end our DFT code searched for a lower electronic state, with the net spin free. The atoms were held in that search, so it can miss a state that is lower only once they have moved. For the states that count it found none more than 0.03 eV lower.", "With r²SCAN, VASP also relaxed the states that are stable or nearly so in a larger supercell, of 280 atoms whose images lie 16.2 Å apart, and corrected them likewise. That changed their energies by +0.04 eV at +3. HSE06 wasn't run in that cell, and its energies at those charges are given the same changes. Any other charge takes the change of the nearest one that was repeated.", "As the Fermi level rises through the gap, the defect's charge seems to go from +3 to +2, then +1, then 0. (+3/+2) isn't settled: at a charge of +2, no state was found that holds its electron, but with a calculated band mass of 0.25 free-electron masses that would be bound too tightly for a hydrogen-like model. (+2/+1) isn't settled: at a charge of +2, no state was found that holds its electron, but with a calculated band mass of 0.25 free-electron masses that would be bound too tightly for a hydrogen-like model. (+1/0) isn't settled: at a charge of +1, a further electron may well be held like the one before it, but this method can't show by how much. It isn't known whether the defect can turn negative.", "Counting from the valence-band top, the study from r²SCAN's energies, in HSE06's gap of 3.27 eV on r²SCAN's structure, has (+3/+2) not settled; (+2/+1) not settled; (+1/0) not settled. Not all of that study's levels are settled.", "At a charge of +3, it has 3 O at 1.39 Å.", "At a charge of +1 it can rearrange, but the best such structure that was found misses being stable by 0.79 eV where it comes nearest: it has 2 O at 1.37 to 1.42 Å, and one O atom has moved 0.7 Å towards it.", "In HSE06 some of the charge is in a band at a charge of +2, so that state is left out.", "The defect's own relaxation in HSE06 gained 0.06 eV at +3, 0.05 eV at +1, 0.20 eV at 0 and 0.04 eV at −1.", "These further numbers aren't settled. A state at a charge of +2 isn't counted, since some of the charge is in a band. If it is counted, then by HSE06's own states, at +3, +2, +1, 0 and −1, (+3/+2) lies 0.17 eV below the conduction-band bottom, (+2/+1) lies 0.60 eV inside the conduction band and (+1/0) lies 1.00 eV inside the conduction band. The energy of so spread an electron depends on the cell. At its one k-point, the perfect crystal's lowest empty level lies 0.71 eV above the conduction-band bottom, and the electron gains up to 0.10 eV by exchange with itself.", "HSE06 often makes so wide a gap too narrow, by a few tenths of an eV or, in the widest, by over 2 eV, so levels may lie further from one edge or both than is given, and one just inside the true gap may be missed."], "on DD-RSH-CAM": ["Our DFT code then relaxed the perfect cell and five of the defect's structures in DD-RSH-CAM, on the same lattice. The perfect cell's atoms moved by up to 0.04 Å, which gained 0.55 eV, and the defect's structures were given the same moves beforehand. The valence-band top and the gap of 4.78 eV are DD-RSH-CAM's by our DFT code for the crystal's own cell, whose atoms were relaxed likewise, but on a k-mesh and with its symmetry kept. That widened the gap by 0.08 eV. DD-RSH-CAM's share of exact exchange falls from 100% at short range to 24% at long range, which is the inverse of the crystal's electronic permittivity, and is half way between at 0.3 Å.", "At each structure's end our DFT code searched for a lower electronic state, with the net spin free. The atoms were held in that search, so it can miss a state that is lower only once they have moved. For the states that count it found none more than 0.03 eV lower.", "With r²SCAN, VASP also relaxed the states that are stable or nearly so in a larger supercell, of 280 atoms whose images lie 16.2 Å apart, and corrected them likewise. That changed their energies by +0.04 eV at +3. DD-RSH-CAM wasn't run in that cell, and its energies at those charges are given the same changes. Any other charge takes the change of the nearest one that was repeated.", "As the Fermi level rises through the gap, the defect's charge seems to go from +3 to +2, then +1, then 0. (+3/+2) isn't settled: at a charge of +2, no state was found that holds its electron, but with a calculated band mass of 0.25 free-electron masses that would be bound too tightly for a hydrogen-like model. (+2/+1) isn't settled: at a charge of +2, no state was found that holds its electron, but with a calculated band mass of 0.25 free-electron masses that would be bound too tightly for a hydrogen-like model. (+1/0) isn't settled: at a charge of +1, a further electron may well be held like the one before it, but this method can't show by how much. It isn't known whether the defect can turn negative.", "Counting from the valence-band top, the study from r²SCAN's energies, in HSE06's gap of 3.3 eV, has (+3/+2) not settled; (+2/+1) not settled; (+1/0) not settled. Not all of that study's levels are settled.", "At a charge of +3, it has 3 O at 1.38 Å.", "At a charge of +1 it can rearrange, but the best such structure that was found misses being stable by 0.13 eV where it comes nearest: it has 2 O at 1.36 to 1.41 Å, and one O atom has moved 0.7 Å towards it.", "In DD-RSH-CAM some of the charge is in a band at a charge of +2, so that state is left out.", "The defect's own relaxation in DD-RSH-CAM gained 0.18 eV at +3, 0.12 eV at +1, 0.35 eV at 0 and 0.14 eV at −1.", "These further numbers aren't settled. A state at a charge of +2 isn't counted, since some of the charge is in a band. If it is counted, then by DD-RSH-CAM's own states, at +3, +2, +1, 0 and −1, (+3/+2) lies 0.44 eV below the conduction-band bottom, (+2/+1) lies 0.20 eV inside the conduction band and (+1/0) lies 0.70 eV inside the conduction band. The energy of so spread an electron depends on the cell. At its one k-point, the perfect crystal's lowest empty level lies 0.74 eV above the conduction-band bottom, and the electron gains up to 0.40 eV by exchange with itself.", "In our tests on oxides of Zn, Cd or main-group metals, DD-RSH-CAM's gap was usually wider than the measured one, in nine of them by 0.7 eV on average. So this gap may be too wide, and levels may lie nearer one edge or both than is given."]}, "run_times": ["HSE06 single point, with a search for lower states, in our DFT code (112 atoms): 980 s on 16 vCPUs (Intel Xeon).", "HSE06 relaxation, with a search for lower states, in our DFT code, 6 runs (112 to 113 atoms): 387 to 6,545 s each on 16 vCPUs (AMD EPYC, Intel Xeon).", "HSE06 band edges of the host in our DFT code (28 atoms): 30 s on 16 vCPUs (AMD EPYC).", "HSE06 relaxation of the host's own cell in our DFT code (28 atoms): 87 s on 8 vCPUs (AMD EPYC).", "HSE06 band edges of the host in our DFT code (28 atoms): 61 s on 8 vCPUs (AMD EPYC).", "DD-RSH-CAM single point, with a search for lower states, in our DFT code (112 atoms): 1,457 s on 16 vCPUs (Intel Xeon).", "DD-RSH-CAM relaxation, with a search for lower states, in our DFT code, 6 runs (112 to 113 atoms): 837 to 9,324 s each on 16 vCPUs (AMD EPYC, Intel Xeon).", "DD-RSH-CAM band edges of the host in our DFT code (28 atoms): 41 s on 16 vCPUs (AMD EPYC).", "DD-RSH-CAM relaxation of the host's own cell in our DFT code (28 atoms): 169 s on 8 vCPUs (Intel Xeon).", "DD-RSH-CAM band edges of the host in our DFT code (28 atoms): 123 s on 8 vCPUs (AMD EPYC).", "HSE06 single point of a reference in our DFT code (12 atoms): 20 s on 8 vCPUs (AMD EPYC).", "r²SCAN single point, with a search for lower states, in our DFT code, 2 runs (112 to 113 atoms): 93 to 134 s each on 16 vCPUs (Intel Xeon).", "r²SCAN single point of a reference in our DFT code (12 atoms): 4 s on 8 vCPUs (AMD EPYC)."]}